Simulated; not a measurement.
{"material": "amorphous SiO₂/largely crystalline HfO₂ with an oxide layer of 75% Cs and 25% Ga", "family": "dipole layers between amorphous silica and largely crystalline hafnia", "design": {"dopant": "Ga", "codopant": "Cs", "share": 75}, "added_cations_1e14_per_cm2": {"Cs": 5.44, "Ga": 1.81}, "method": "Learned potentials made this structure. NEP89 quenched the two films, and PET-MAD relaxed them, and then, with every mass set to 25 u, melted the middle of the stack at 5000 K, held it at 3200 K for 4.5 ps, cooled it to 1400 K in 9 ps and then to 100 K, and relaxed it. r²SCAN at 500 eV (PAW, Γ point, dipole correction) then relaxed it for up to 12 steps, towards 0.12 eV/Å. Atoms tagged 0 stayed where the potentials put them, and those tagged 2 moved as one body. The undoped stacks' and crystalline oxides' values were calculated beforehand in the DFT code, with the same PAW files. A threshold shift is the vacuum step of a blank, which is the same stack with a layer of HfO₂, less this stack's.", "check_against_measurements": "This method missed its check: for six elements, differences between mean shifts were 0.32 V off, where 0.25 was allowed and predicting no change gives 0.44. That supports a large change's direction, and not its size. The other quantities are unchecked. No measured shift was compared for Cs. No measured shift was compared for Ga.", "limits": "There is no silicon channel, gate metal or fixed charge, and the layer was put at the interface by hand. The potentials have no explicit long-range electrostatics. PET-MAD's energies favour large dipoles more than r²SCAN's do, so it probably exaggerates differences between layers. The slab's free faces can set its gap. The melt's height is fixed by an assumed volume for each oxide, which the added thickness mostly repeats.", "note": "This is one small glass. Its step scatters from glass to glass by 0.6 to 1.2 V, depending on the layer, so only the mean of many is a prediction. A state's shares are as the DFT code divides it among the atoms, and another division would give other shares.", "zero_of_the_shifts": "The blank only adds HfO₂ to HfO₂, which should shift nothing, yet its vacuum step lies 0.26 ± 0.05 V from that of the stack with no layer, for an unknown cause. So the zero of these shifts is unsure by about that much, and those from the blank were mostly more negative than the measured ones.", "threshold_shift_of_all_cells_V": {"mean": -1.679, "standard_error": 0.126, "cells": 123, "mean_from_the_stack_with_no_layer": -1.419}, "r2SCAN": {"vacuum_step_hafnia_less_silica_eV": 2.275, "slab_gap_eV": 1.868, "highest_filled_state_shares": {"O": 0.96, "Si": 0.0, "Hf": 0.04, "Cs": 0.0, "Ga": 0.0}, "lowest_empty_state_shares": {"O": 0.63, "Si": 0.19, "Hf": 0.0, "Cs": 0.18, "Ga": 0.0}, "threshold_shift_V": -3.505, "largest_force_left_eV_per_angstrom": 0.102, "dopants": {"Cs": {"effective_coordination_number": 4.29, "oxygen_bond_angstrom": 2.994, "share_of_its_oxygens_on_Si": 0.65, "share_of_its_oxygens_on_Hf": 0.39}, "Ga": {"effective_coordination_number": 3.9, "oxygen_bond_angstrom": 1.862, "share_of_its_oxygens_on_Si": 0.0, "share_of_its_oxygens_on_Hf": 0.83}}, "Si_O_Si_bridges": 46, "oxygens_on_one_Si": 4, "O_O_bonds": 0}, "structure_from_the_learned_potentials": {"cell_angstrom": [10.5, 10.5, 30.0], "elements": "O Si O O Si Si O O O O O Si O Si O Si O O Si O O O O Si Si O Si O Si O Si O O O Si Si O O Si O O O Si O Si O Si Si Si O O O Si Si O O O Si O O O O O O O Si O O O O O O O O O Hf Hf O O O O O O O O Hf O O O O O O O Hf O O O O O O Hf Hf O O O O Hf O Hf Hf O O O Hf Hf O O O O Hf O O O Hf O Hf O O O Hf Hf Hf O Hf O Hf O Hf Hf Hf Hf O O Hf Cs Cs Cs Ga O O O O Cs O Cs O Ga Cs", "tags": "10000011001001100010110110111100101010111001000100110000111000100000101021221112222212211222121221111221111112211112122111212222222222111122111111111111111111", "positions_angstrom": [[8.411, 9.444, 9.606], [5.124, 1.172, 6.207], [5.323, 3.706, 8.545], [8.865, 1.651, 5.91], [7.66, 2.62, 6.429], [10.136, 1.412, 6.88], [10.249, 10.01, 12.422], [3.745, 0.558, 10.268], [8.237, 4.099, 6.176], [4.528, 6.225, 8.551], [0.079, 7.27, 12.805], [8.641, 9.618, 8.037], [7.549, 8.554, 5.185], [3.492, 1.241, 11.723], [3.34, 2.859, 11.701], [0.167, 6.698, 8.571], [8.772, 8.165, 7.335], [3.753, 8.69, 9.012], [2.872, 10.006, 9.385], [9.89, 0.076, 7.758], [9.645, 3.402, 10.33], [4.908, 1.019, 12.494], [0.75, 8.021, 7.775], [9.625, 6.982, 11.617], [0.762, 0.024, 11.385], [2.434, 0.303, 8.071], [7.335, 8.725, 10.556], [8.122, 7.709, 11.525], [2.328, 3.712, 10.782], [3.351, 4.714, 10.031], [5.025, 7.752, 8.595], [9.002, 6.321, 5.366], [6.185, 1.849, 10.291], [10.246, 2.674, 7.908], [8.113, 2.576, 13.626], [6.013, 2.256, 8.742], [8.273, 1.888, 15.056], [3.163, 4.462, 7.148], [0.115, 2.433, 9.48], [1.144, 4.356, 11.714], [6.568, 9.87, 11.394], [3.552, 1.296, 5.827], [1.809, 5.321, 6.845], [2.082, 0.681, 12.273], [9.44, 5.14, 6.395], [1.423, 5.681, 8.398], [2.34, 0.419, 6.461], [9.997, 4.083, 11.754], [8.935, 7.883, 5.726], [7.305, 10.165, 7.312], [1.651, 9.525, 10.347], [9.54, 3.184, 13.02], [4.047, 4.688, 8.54], [1.264, 8.144, 6.226], [5.156, 1.198, 7.845], [0.493, 4.634, 6.125], [6.197, 7.879, 9.73], [6.317, 0.946, 11.656], [0.11, 1.033, 10.252], [9.471, 5.82, 7.872], [0.996, 1.225, 6.055], [10.416, 8.448, 5.322], [9.109, 5.412, 11.743], [2.024, 6.709, 5.979], [6.22, 2.295, 5.717], [6.49, 9.203, 6.264], [7.465, 2.416, 8.033], [5.609, 8.139, 7.12], [10.324, 7.063, 10.097], [2.268, 9.375, 5.938], [1.672, 2.894, 9.58], [5.518, 10.246, 5.529], [4.512, 5.043, 24.765], [0.377, 4.961, 21.145], [6.997, 10.292, 22.997], [8.472, 3.292, 24.384], [9.797, 6.882, 20.595], [5.448, 8.463, 21.167], [8.666, 5.512, 19.716], [1.747, 3.289, 22.998], [4.515, 8.541, 24.761], [6.994, 3.293, 23.002], [9.719, 3.301, 22.797], [4.515, 1.542, 24.762], [3.224, 5.222, 20.715], [5.882, 5.043, 23.292], [4.472, 10.294, 22.805], [5.604, 1.289, 16.465], [0.767, 8.38, 21.187], [1.747, 6.789, 23.001], [2.072, 1.537, 24.812], [9.767, 1.544, 24.75], [6.926, 0.097, 20.013], [0.634, 5.04, 23.283], [0.622, 1.766, 21.168], [7.326, 8.544, 24.813], [2.072, 5.037, 24.813], [0.382, 3.498, 18.983], [0.697, 9.911, 18.466], [2.814, 10.409, 20.027], [1.776, 8.712, 19.562], [0.637, 8.538, 23.281], [4.468, 6.794, 22.806], [5.79, 4.977, 21.088], [8.843, 8.4, 19.89], [4.636, 3.713, 15.916], [9.678, 3.142, 20.58], [3.484, 7.582, 19.163], [3.606, 3.087, 17.542], [0.637, 1.538, 23.28], [7.328, 1.541, 24.812], [7.76, 3.092, 20.161], [5.236, 1.656, 21.184], [1.272, 1.319, 19.221], [7.006, 4.584, 19.149], [2.072, 8.54, 24.812], [0.805, 6.764, 19.134], [6.996, 6.792, 23.002], [1.75, 10.29, 22.995], [1.673, 4.953, 19.439], [7.855, 9.96, 17.294], [2.16, 1.74, 17.364], [9.765, 5.045, 24.758], [4.368, 3.378, 20.722], [9.767, 8.541, 24.753], [8.473, 6.79, 24.385], [4.467, 3.298, 22.807], [9.72, 6.793, 22.796], [7.325, 5.042, 24.815], [3.218, 3.288, 24.391], [8.473, 10.291, 24.382], [5.884, 1.542, 23.29], [9.723, 10.293, 22.796], [3.219, 10.288, 24.388], [5.161, 3.503, 18.85], [8.56, 10.196, 19.122], [2.79, 2.849, 19.638], [4.675, 6.659, 20.655], [3.219, 6.788, 24.391], [5.885, 8.543, 23.29], [5.002, 10.307, 20.476], [4.999, 9.74, 18.521], [2.558, 4.745, 17.604], [6.48, 2.962, 15.89], [10.171, 4.098, 16.317], [8.212, 9.21, 14.344], [6.238, 4.984, 11.446], [6.063, 10.135, 17.027], [5.845, 6.498, 18.937], [7.546, 1.543, 12.479], [7.379, 4.052, 17.231], [6.971, 3.689, 13.938], [2.596, 7.211, 11.765], [9.666, 1.368, 19.225], [1.153, 0.034, 15.332], [5.42, 8.436, 16.356], [5.048, 7.926, 18.075], [3.659, 6.272, 15.442]]}, "structure_after_r2SCAN": {"cell_angstrom": [10.5, 10.5, 30.0], "elements": "O Si O O Si Si O O O O O Si O Si O Si O O Si O O O O Si Si O Si O Si O Si O O O Si Si O O Si O O O Si O Si O Si Si Si O O O Si Si O O O Si O O O O O O O Si O O O O O O O O O Hf Hf O O O O O O O O Hf O O O O O O O Hf O O O O O O Hf Hf O O O O Hf O Hf Hf O O O Hf Hf O O O O Hf O O O Hf O Hf O O O Hf Hf Hf O Hf O Hf O Hf Hf Hf Hf O O Hf Cs Cs Cs Ga O O O O Cs O Cs O Ga Cs", "tags": "10000011001001100010110110111100101010111001000100110000111000100000101021221112222212211222121221111221111112211112122111212222222222111122111111111111111111", "positions_angstrom": [[8.399, 9.456, 9.598], [5.124, 1.172, 6.207], [5.323, 3.706, 8.545], [8.865, 1.651, 5.91], [7.66, 2.62, 6.429], [10.136, 1.412, 6.88], [10.204, 9.864, 12.288], [3.726, 0.559, 10.265], [8.237, 4.099, 6.176], [4.528, 6.225, 8.551], [0.024, 7.178, 12.818], [8.641, 9.618, 8.037], [7.549, 8.554, 5.185], [3.466, 1.228, 11.73], [3.296, 2.846, 11.71], [0.167, 6.698, 8.571], [8.772, 8.165, 7.335], [3.753, 8.69, 9.012], [2.87, 9.996, 9.388], [9.89, 0.076, 7.758], [9.675, 3.449, 10.265], [4.894, 1.015, 12.482], [0.75, 8.021, 7.775], [9.587, 6.948, 11.604], [0.747, -0.013, 11.352], [2.434, 0.303, 8.071], [7.331, 8.74, 10.567], [8.1, 7.692, 11.509], [2.333, 3.736, 10.773], [3.373, 4.717, 10.03], [5.025, 7.752, 8.595], [9.002, 6.321, 5.366], [6.18, 1.827, 10.278], [10.246, 2.674, 7.908], [8.281, 2.552, 13.603], [6.013, 2.256, 8.742], [8.505, 1.845, 15.004], [3.163, 4.462, 7.148], [0.14, 2.443, 9.478], [1.158, 4.431, 11.657], [6.566, 9.878, 11.409], [3.552, 1.296, 5.827], [1.809, 5.321, 6.845], [2.055, 0.636, 12.245], [9.44, 5.14, 6.395], [1.423, 5.681, 8.398], [2.34, 0.419, 6.461], [10.023, 4.098, 11.707], [8.935, 7.883, 5.726], [7.305, 10.165, 7.312], [1.636, 9.502, 10.304], [9.691, 3.092, 12.911], [4.047, 4.688, 8.54], [1.264, 8.144, 6.226], [5.156, 1.198, 7.845], [0.493, 4.634, 6.125], [6.192, 7.916, 9.718], [6.324, 0.958, 11.677], [0.121, 1.046, 10.244], [9.471, 5.82, 7.872], [0.996, 1.225, 6.055], [10.416, 8.448, 5.322], [9.067, 5.382, 11.707], [2.024, 6.709, 5.979], [6.22, 2.295, 5.717], [6.49, 9.203, 6.264], [7.465, 2.416, 8.033], [5.609, 8.139, 7.12], [10.293, 7.06, 10.084], [2.268, 9.375, 5.938], [1.698, 2.9, 9.563], [5.518, 10.246, 5.529], [5.13, 5.122, 24.754], [0.989, 5.045, 21.132], [7.614, 10.371, 22.986], [9.089, 3.372, 24.373], [10.409, 6.956, 20.591], [6.047, 8.534, 21.149], [9.336, 5.549, 19.659], [2.364, 3.368, 22.988], [5.132, 8.62, 24.751], [7.611, 3.373, 22.991], [10.337, 3.38, 22.786], [5.132, 1.621, 24.751], [3.856, 5.277, 20.699], [6.499, 5.122, 23.281], [5.09, 10.374, 22.794], [6.008, 1.512, 16.692], [1.369, 8.436, 21.154], [2.364, 6.868, 22.99], [2.69, 1.616, 24.801], [10.384, 1.624, 24.74], [7.493, 0.129, 19.995], [1.251, 5.119, 23.273], [1.223, 1.852, 21.157], [7.944, 8.623, 24.802], [2.689, 5.116, 24.803], [1.008, 3.541, 18.999], [1.294, 9.942, 18.466], [3.401, 10.454, 20.062], [2.389, 8.76, 19.546], [1.254, 8.618, 23.27], [5.086, 6.874, 22.795], [6.427, 5.059, 21.053], [9.429, 8.424, 19.814], [5.124, 3.891, 15.908], [10.274, 3.226, 20.585], [4.11, 7.631, 19.126], [4.174, 3.077, 17.563], [1.254, 1.618, 23.27], [7.945, 1.621, 24.801], [8.362, 3.16, 20.109], [5.87, 1.737, 21.163], [1.87, 1.372, 19.259], [7.62, 4.694, 19.17], [2.69, 8.62, 24.801], [1.425, 6.815, 19.103], [7.613, 6.871, 22.991], [2.367, 10.369, 22.985], [2.281, 5.014, 19.47], [8.43, 10.159, 17.274], [2.683, 1.794, 17.352], [10.383, 5.124, 24.747], [5.003, 3.449, 20.709], [10.384, 8.62, 24.742], [9.09, 6.87, 24.374], [5.084, 3.377, 22.796], [10.337, 6.872, 22.786], [7.942, 5.121, 24.804], [3.835, 3.367, 24.38], [9.09, 10.37, 24.371], [6.502, 1.621, 23.279], [10.34, 10.372, 22.786], [3.837, 10.368, 24.377], [5.766, 3.626, 18.815], [9.134, 10.258, 19.149], [3.435, 2.86, 19.62], [5.29, 6.73, 20.655], [3.836, 6.868, 24.38], [6.502, 8.622, 23.279], [5.556, 10.388, 20.536], [5.524, 9.864, 18.545], [3.115, 4.751, 17.621], [6.927, 3.13, 15.978], [10.706, 4.39, 16.455], [8.415, 8.86, 14.548], [6.122, 5.0, 11.768], [6.611, 10.346, 17.131], [6.501, 6.617, 18.937], [7.544, 1.596, 12.468], [7.954, 4.233, 17.192], [7.281, 3.768, 13.95], [2.565, 7.437, 12.177], [10.268, 1.415, 19.211], [0.704, 0.458, 15.784], [6.072, 8.593, 16.394], [5.711, 8.067, 18.126], [4.075, 6.468, 15.772]]}, "run_times": ["melt and quench of 2 cells with the learned potential PET-MAD, 64 runs (158 atoms): 3,193 to 6,081 s each on 4 vCPUs (AMD EPYC).", "r²SCAN relaxation, 125 runs (158 atoms): 126 to 1,366 s each on 16 vCPUs (AMD EPYC, Intel Xeon).", "HSE06 single point, 4 runs (158 atoms): 643 to 978 s each on 16 vCPUs (AMD EPYC, Intel Xeon)."]}